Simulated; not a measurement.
{"title": "Infrared bands before and after a step. First ligand exchange, on hydroxylated hexagonal La₂O₃(0001), with 10.0 OH per nm²: MoO₂Cl₂ binds at O–H and loses Cl as HCl", "sort": "first ligand exchange", "process": "Steps of this sort occur in a precursor's half-cycle of atomic layer deposition. These molecules and this surface are one of many combinations that were calculated for comparison, and need not be a working process.", "equation": "O–H* + MoO₂Cl₂ → O–MoO₂Cl* + HCl", "notation": "A star marks what is bound to the surface.", "surface": "hydroxylated hexagonal La₂O₃(0001), with 10.0 OH per nm²", "molecules": ["MoO₂Cl₂, dichlorodioxomolybdenum", "HCl, hydrogen chloride"], "series": [{"series": "on several surfaces: MoO₂Cl₂ binds at X–H and loses Cl as HCl", "what_changes": "the surface", "here": "hydroxylated hexagonal La₂O₃(0001), with 10.0 OH per nm²"}], "method": {"structures": "The slab was cut from the bulk crystal, with 2 layers of five planes, of which the lowest is held. Water was split on it, at places that were sought with the learned potential PET-MAD and ranked in r²SCAN+rVV10. Its top layer is an oxyhydroxide, with one OH in twelve buried. Its back is bare and relaxed. The cell has r²SCAN+rVV10's own lattice constants. The ending has many forms. This is the lowest that a search found in this cell, and an adsorbate may bring about a lower one. A learned potential (or in a few steps a rule) proposed the step's product, and r²SCAN+rVV10 in our DFT code relaxed it and the surface before the step. Lower forms may exist. The periodic cell is 11.79 by 11.79 Å at 120°, with about 10 Å of vacuum along z. For this record each method relaxed all but the 45 held atoms again, in that same cell, by our quasi-Newton optimiser on VASP's forces, to 0.015 eV/Å unless a doubt says otherwise.", "dft": "Plane-wave PAW DFT in VASP 6.6.1, with a cutoff of 520 eV, the Γ point alone, Gaussian smearing of 0.01 eV, a dipole correction, and no spin unless a note says so. A value is r²SCAN+rVV10's unless it names another method.", "vibrations": "Each method's force constants are from central differences of its forces, at ±0.03 Å, or ±0.015 Å for an H on C, N, O, F or another H. Only the atoms whose positions are listed move: the added and the reacting groups, some other groups whose bond to H the step stretches, shortens or turns, and some of the atoms that hold them. The others are held in place, and atoms that a translation of the slab relates share their constants.", "bands": "A band gathers nearby modes with one assignment, and gives their summed intensity and their mean wavenumber, weighted by the intensities of r²SCAN+rVV10's modes. Another method's modes, and those with every moving H replaced by D, are matched by overlap, and left out where that is poor. Modes under 300 cm⁻¹ aren't given, nor the slab's own, nor most that are dark because like groups move out of phase. A band's coupling is the kinetic energy that the held neighbours would have as free masses, as a share of its own. It's stated from 4%, where the band is less sure, and the band is left out from 8%, or from 30% for a ligand's own motion. Some that are given still lie among the slab's own phonons, and would mix with them.", "assignments": "Our code makes the assignments, by each bond's share of the potential energy and the bends' kinetic energies. Shares are rough for bends, and for bonds in a ring or a bridge, so a name with a share under half is unsure too. “On” lists a group's bonded neighbours, and a dash says nothing of a bond's order. Symmetric and antisymmetric compare a bridge's bonds to like atoms, and otherwise the like bonds of the atom that is named first. A skeletal bend changes the directions of the named atom's bonds to heavy atoms. Its share is scaled down above 1100 cm⁻¹, where such motion is mostly recoil. A group is called hydrogen-bonded if its H points towards a C, N, O or F within 2.2 Å, and weakly so within 2.6 Å. Those limits are 2.3 and 2.9 Å for a heavier chalcogen or halogen, and 1.8 and 2.05 Å for a hydride. A force constant is the Cartesian one between the bond's two atoms, along the bond, and not a valence one.", "intensities": "An intensity is the usual double-harmonic one, per mole of cells, for only the named directions of the field. The normal one is from the slope of the whole cell's dipole, so it includes the slab's screening, and is that for a field in the vacuum. That slope is found from the forces in fields of ±0.1 V/Å in PBEsol, and otherwise from the displacements. The in-plane one sums both directions, from PBEsol's Born charges by perturbation theory, with no dipole correction. These are rough on so few k-points, and what their sum misses zero by is taken off the slab's own heavy atoms.", "anharmonicity": "“With anharmonicity” is an estimate for stretches of H, which takes each bond as a Morse oscillator whose exponent is from DFT's forces at ±0.06 Å, with one exponent for all of a carbon's H. It's rough for hydrogen-bonded groups."}, "known_errors": ["Against 27 measured bands of groups on oxides and nitrides, mostly as powders or films, r²SCAN+rVV10's wavenumbers (with anharmonicity for stretches of H, and otherwise harmonic) are a median 1.5% off, or 27 cm⁻¹, with 11 too high. 25 are within 6%, and the worst is 9% off. Of 24 differences of 20 cm⁻¹ or more between like bands, 19 have the right sign, and their median error is 60%. 2 more measured bands couldn't be matched with a calculated one. 1 hadn't finished, and couldn't turn the verdict. That missed our marks, which were a median of 2.5%, nine in ten within 6%, four signs in five, and differences to 50%.", "Intensities weren't checked on surfaces. In 21 measured bands of 8 small gases, r²SCAN+rVV10's are a median 18% off, and lie between 0.7 and 1.6 times the measured ones, which are themselves unsure by 10 to 20%.", "The former's intensities of over 10 km/mol changed by a median of under 1% (at most 87%).", "The former's intensities of over 10 km/mol changed by a median 3% (at most 25%).", "Wavenumbers are unscaled, and are for this one structure at rest, with its periodic images moving in phase. Overtones, Fermi resonances, line widths, temperature, other conformers and sites, and coupling to groups that are held are all left out."], "before_the_step": {"moving_atoms": "H₉O₉", "modes_given": "20 of 54", "bands": [{"assignment": "O–H stretch of OH on three La", "at": "O91 O92 O102", "modes": 3, "harmonic_per_cm": {"r²SCAN+rVV10": 3812, "rev-vdW-DF2": 3690, "PBEsol": 3719}, "range_per_cm": [3804, 3816], "with_anharmonicity_per_cm": 3624, "harmonic_with_D_per_cm": 2775, "bond_Å": {"r²SCAN+rVV10": 0.961, "rev-vdW-DF2": 0.971, "PBEsol": 0.971}, "force_constant_eV_per_Å2": 50.4}, {"assignment": "O–H stretch of weakly hydrogen-bonded OH on two La", "at": "O101", "modes": 1, "harmonic_per_cm": {"r²SCAN+rVV10": 3796, "rev-vdW-DF2": 3672, "PBEsol": 3680}, "with_anharmonicity_per_cm": 3608, "harmonic_with_D_per_cm": 2762, "normal_intensity_km_per_mol": {"r²SCAN+rVV10": 0.1, "rev-vdW-DF2": 0.0, "PBEsol": 0.1}, "bond_Å": {"r²SCAN+rVV10": 0.962, "rev-vdW-DF2": 0.972, "PBEsol": 0.973}, "force_constant_eV_per_Å2": 49.5, "hydrogen_bond": "2.55 Å from H to O"}, {"assignment": "O–H stretch of weakly hydrogen-bonded OH on three La", "at": "O88 O89", "modes": 2, "harmonic_per_cm": {"r²SCAN+rVV10": 3781, "rev-vdW-DF2": 3654, "PBEsol": 3480}, "range_per_cm": [3780, 3788], "with_anharmonicity_per_cm": 3591, "harmonic_with_D_per_cm": 2752, "bond_Å": {"r²SCAN+rVV10": 0.962, "rev-vdW-DF2": 0.973, "PBEsol": 0.979}, "force_constant_eV_per_Å2": 49.3, "hydrogen_bond": "2.44 Å from H to O"}, {"assignment": "O–H stretch of OH on three La", "at": "O90", "modes": 1, "harmonic_per_cm": {"r²SCAN+rVV10": 3765, "rev-vdW-DF2": 3639, "PBEsol": 3658}, "with_anharmonicity_per_cm": 3577, "harmonic_with_D_per_cm": 2740, "bond_Å": {"r²SCAN+rVV10": 0.964, "rev-vdW-DF2": 0.975, "PBEsol": 0.975}, "force_constant_eV_per_Å2": 48.8}, {"assignment": "O–H stretch of weakly hydrogen-bonded OH on three La", "at": "O86", "modes": 1, "harmonic_per_cm": {"r²SCAN+rVV10": 3719, "rev-vdW-DF2": 3582, "PBEsol": 3501}, "with_anharmonicity_per_cm": 3526, "harmonic_with_D_per_cm": 2706, "bond_Å": {"r²SCAN+rVV10": 0.966, "rev-vdW-DF2": 0.977, "PBEsol": 0.983}, "force_constant_eV_per_Å2": 47.5, "hydrogen_bond": "2.22 Å from H to O"}, {"assignment": "O–H stretch of hydrogen-bonded OH on two La", "at": "O93", "modes": 1, "harmonic_per_cm": {"r²SCAN+rVV10": 3675, "rev-vdW-DF2": 3532, "PBEsol": 3478}, "harmonic_with_D_per_cm": 2674, "bond_Å": {"r²SCAN+rVV10": 0.969, "rev-vdW-DF2": 0.98, "PBEsol": 0.985}, "force_constant_eV_per_Å2": 46.5, "hydrogen_bond": "2.12 Å from H to O"}, {"assignment": "bend of OH on two La", "at": "O93", "modes": 1, "harmonic_per_cm": {"r²SCAN+rVV10": 750, "rev-vdW-DF2": 750, "PBEsol": 802}, "harmonic_with_D_per_cm": 542, "normal_intensity_km_per_mol": {"r²SCAN+rVV10": 2.0, "rev-vdW-DF2": 1.3, "PBEsol": 1.4}, "in_plane_intensity_km_per_mol": {"PBEsol": 250}}, {"assignment": "bend of OH on three La", "at": "O86", "modes": 1, "harmonic_per_cm": {"r²SCAN+rVV10": 730, "rev-vdW-DF2": 731, "PBEsol": 839}, "harmonic_with_D_per_cm": 527}, {"assignment": "bend of OH on three La", "at": "O89 O90", "share_percent": 66, "mixed_with": "bend of OH on two La (33%)", "modes": 2, "harmonic_per_cm": {"r²SCAN+rVV10": 646, "rev-vdW-DF2": 643}, "range_per_cm": [640, 670], "by_field_per_cm": {"normal": 650, "in_plane": 643}, "harmonic_with_D_per_cm": 481}, {"assignment": "bend of OH on two La", "at": "O93", "share_percent": 50, "mixed_with": "bend of OH on three La (49%)", "modes": 1, "harmonic_per_cm": {"r²SCAN+rVV10": 628, "rev-vdW-DF2": 628}, "harmonic_with_D_per_cm": 467}, {"assignment": "bend of OH on three La", "at": "O86 O88 O89 O90 O92", "share_percent": 75, "mixed_with": "bend of OH on two La (16%)", "coupling_percent": 6, "modes": 5, "harmonic_per_cm": {"r²SCAN+rVV10": 530, "rev-vdW-DF2": 526}, "range_per_cm": [500, 584], "by_field_per_cm": {"normal": 538, "in_plane": 530}, "harmonic_with_D_per_cm": 412}, {"assignment": "bend of OH on two La", "at": "O101", "share_percent": 80, "mixed_with": "bend of OH on three La (15%)", "modes": 1, "harmonic_per_cm": {"r²SCAN+rVV10": 463, "rev-vdW-DF2": 458, "PBEsol": 480}, "harmonic_with_D_per_cm": 365, "normal_intensity_km_per_mol": {"r²SCAN+rVV10": 14, "rev-vdW-DF2": 6.3, "PBEsol": 18}, "in_plane_intensity_km_per_mol": {"PBEsol": 48}}], "strongest_left_out_for_their_coupling": ["bend of OH on three La", "antisymmetric La–O stretch of OH on three La", "symmetric La–O stretch of OH on two La", "La–O stretch of OH on three La"], "agreement": "rev-vdW-DF2's wavenumbers lie a mean 1.9% below r²SCAN+rVV10's, and it agrees on the order of 23 of 23 pairs of bands 20 to 200 cm⁻¹ apart. PBEsol's wavenumbers lie a mean 0.2% below r²SCAN+rVV10's, and it agrees on the order of 11 of 13 pairs of bands 20 to 200 cm⁻¹ apart.", "positions_Å": "O86 4.34 9.45 15.54; O88 0.07 6.88 16.03; O89 -4.08 9.40 15.65; O90 1.50 12.71 15.48; O91 7.73 13.75 16.15; O92 -3.86 6.66 16.07; O93 1.68 9.91 16.14; H94 7.81 13.69 17.11; H95 -3.81 6.55 17.03; H96 0.95 9.76 16.76; H97 -0.04 7.36 16.86; H98 -4.08 8.90 16.47; H99 1.61 12.44 16.40; O101 -1.12 9.65 16.31; O102 3.98 13.83 16.14; H104 -1.88 10.07 16.73; H105 3.74 13.81 17.07; H107 3.83 9.39 16.36"}, "after_the_step": {"moving_atoms": "La₄MoH₈O₁₁Cl", "modes_given": "30 of 75", "bands": [{"assignment": "O–H stretch of OH on two La", "at": "O101", "modes": 1, "harmonic_per_cm": {"r²SCAN+rVV10": 3809, "rev-vdW-DF2": 3683, "PBEsol": 3711}, "with_anharmonicity_per_cm": 3620, "harmonic_with_D_per_cm": 2773, "bond_Å": {"r²SCAN+rVV10": 0.961, "rev-vdW-DF2": 0.972, "PBEsol": 0.971}, "force_constant_eV_per_Å2": 50.2}, {"assignment": "O–H stretch of OH on three La", "at": "O88 O90 O93", "modes": 3, "harmonic_per_cm": {"r²SCAN+rVV10": 3784, "rev-vdW-DF2": 3659, "PBEsol": 3684}, "range_per_cm": [3777, 3798], "by_field_per_cm": {"normal": 3787, "in_plane": 3778}, "with_anharmonicity_per_cm": 3596, "harmonic_with_D_per_cm": 2754, "bond_Å": {"r²SCAN+rVV10": 0.963, "rev-vdW-DF2": 0.973, "PBEsol": 0.973}, "force_constant_eV_per_Å2": 49.6}, {"assignment": "O–H stretch of weakly hydrogen-bonded OH on three La", "at": "O92 O102", "modes": 2, "harmonic_per_cm": {"r²SCAN+rVV10": 3760, "rev-vdW-DF2": 3629, "PBEsol": 3608}, "with_anharmonicity_per_cm": 3568, "harmonic_with_D_per_cm": 2738, "bond_Å": {"r²SCAN+rVV10": 0.964, "rev-vdW-DF2": 0.975, "PBEsol": 0.976}, "force_constant_eV_per_Å2": 48.9, "hydrogen_bond": "2.59 Å from H to Cl or O"}, {"assignment": "O–H stretch of hydrogen-bonded OH on three La", "at": "O91", "modes": 1, "harmonic_per_cm": {"r²SCAN+rVV10": 3743, "rev-vdW-DF2": 3607, "PBEsol": 3540}, "with_anharmonicity_per_cm": 3550, "harmonic_with_D_per_cm": 2725, "bond_Å": {"r²SCAN+rVV10": 0.965, "rev-vdW-DF2": 0.976, "PBEsol": 0.98}, "force_constant_eV_per_Å2": 48.2, "hydrogen_bond": "2.12 Å from H to O"}, {"assignment": "O–H stretch of hydrogen-bonded OH on two La and Mo", "at": "O86", "modes": 1, "harmonic_per_cm": {"r²SCAN+rVV10": 3586, "rev-vdW-DF2": 3428, "PBEsol": 3227}, "with_anharmonicity_per_cm": 3379, "harmonic_with_D_per_cm": 2610, "normal_intensity_km_per_mol": {"r²SCAN+rVV10": 0.0, "rev-vdW-DF2": 0.0, "PBEsol": 1.2}, "bond_Å": {"r²SCAN+rVV10": 0.973, "rev-vdW-DF2": 0.986, "PBEsol": 0.998}, "force_constant_eV_per_Å2": 43.9, "hydrogen_bond": "2.10 Å from H to O"}, {"assignment": "Mo–O stretch of O on Mo", "at": "O111", "modes": 1, "harmonic_per_cm": {"r²SCAN+rVV10": 982, "rev-vdW-DF2": 948, "PBEsol": 967}, "harmonic_with_D_per_cm": 981, "bond_Å": {"r²SCAN+rVV10": 1.699, "rev-vdW-DF2": 1.712, "PBEsol": 1.702}, "force_constant_eV_per_Å2": 46.7}, {"assignment": "Mo–O stretch of O on La and Mo", "at": "O110", "share_percent": 64, "modes": 1, "harmonic_per_cm": {"r²SCAN+rVV10": 892, "rev-vdW-DF2": 866, "PBEsol": 867}, "harmonic_with_D_per_cm": 884, "bond_Å": {"r²SCAN+rVV10": 1.749, "rev-vdW-DF2": 1.76, "PBEsol": 1.758}, "force_constant_eV_per_Å2": 35.6}, {"assignment": "bend of OH on two La and Mo", "at": "O86", "share_percent": 57, "mixed_with": "Mo–O stretch of O on La and Mo (29%)", "modes": 1, "harmonic_per_cm": {"r²SCAN+rVV10": 872, "rev-vdW-DF2": 847}, "harmonic_with_D_per_cm": 651}, {"assignment": "bend of OH on two La and Mo", "at": "O86", "modes": 1, "harmonic_per_cm": {"r²SCAN+rVV10": 781, "rev-vdW-DF2": 784, "PBEsol": 855}, "harmonic_with_D_per_cm": 572, "normal_intensity_km_per_mol": {"r²SCAN+rVV10": 0.5, "rev-vdW-DF2": 0.0, "PBEsol": 1.2}}, {"assignment": "Mo–O stretch of O on three La and Mo", "at": "O89", "share_percent": 54, "mixed_with": "symmetric La–O stretch of O on three La and Mo (31%)", "modes": 1, "harmonic_per_cm": {"r²SCAN+rVV10": 740, "rev-vdW-DF2": 712, "PBEsol": 732}, "harmonic_with_D_per_cm": 744, "bond_Å": {"r²SCAN+rVV10": 1.822, "rev-vdW-DF2": 1.838, "PBEsol": 1.822}, "force_constant_eV_per_Å2": 23.4}, {"assignment": "bend of OH on three La", "at": "O88 O90 O91 O92 O93 O102", "modes": 6, "harmonic_per_cm": {"r²SCAN+rVV10": 585, "rev-vdW-DF2": 584, "PBEsol": 605}, "range_per_cm": [552, 647], "by_field_per_cm": {"normal": 612, "in_plane": 585}, "harmonic_with_D_per_cm": 434}, {"assignment": "bend of OH on three La", "at": "O88 O90 O91 O92 O93 O102", "share_percent": 72, "modes": 5, "harmonic_per_cm": {"r²SCAN+rVV10": 504, "rev-vdW-DF2": 505, "PBEsol": 523}, "range_per_cm": [459, 538], "by_field_per_cm": {"normal": 520, "in_plane": 504}, "harmonic_with_D_per_cm": 398}, {"assignment": "Mo–O stretch of OH on two La and Mo", "at": "O86", "share_percent": 69, "modes": 1, "harmonic_per_cm": {"r²SCAN+rVV10": 502, "rev-vdW-DF2": 493, "PBEsol": 518}, "harmonic_with_D_per_cm": 495, "normal_intensity_km_per_mol": {"r²SCAN+rVV10": 1.0, "rev-vdW-DF2": 0.9, "PBEsol": 0.7}, "bond_Å": {"r²SCAN+rVV10": 2.077, "rev-vdW-DF2": 2.086, "PBEsol": 2.05}, "force_constant_eV_per_Å2": 7.9}, {"assignment": "bend of OH on two La", "at": "O101", "share_percent": 58, "mixed_with": "bend of OH on three La (27%)", "coupling_percent": 7, "modes": 1, "harmonic_per_cm": {"r²SCAN+rVV10": 496, "rev-vdW-DF2": 514, "PBEsol": 517}, "harmonic_with_D_per_cm": 360, "normal_intensity_km_per_mol": {"r²SCAN+rVV10": 0.8, "rev-vdW-DF2": 1.5, "PBEsol": 0.1}}, {"assignment": "antisymmetric La–O stretch of OH on three La", "at": "O90", "share_percent": 38, "mixed_with": "bend of OH on three La (32%)", "coupling_percent": 6, "modes": 2, "harmonic_per_cm": {"r²SCAN+rVV10": 411, "rev-vdW-DF2": 415, "PBEsol": 412}, "range_per_cm": [381, 416], "bond_Å": {"r²SCAN+rVV10": 2.468, "rev-vdW-DF2": 2.471, "PBEsol": 2.468}, "force_constant_eV_per_Å2": 2.8}, {"assignment": "La–O stretch of OH on two La and Mo", "at": "O86", "share_percent": 36, "mixed_with": "antisymmetric La–O stretch of O on three La and Mo (29%)", "modes": 1, "harmonic_per_cm": {"r²SCAN+rVV10": 395, "rev-vdW-DF2": 385, "PBEsol": 384}, "bond_Å": {"r²SCAN+rVV10": 2.602, "rev-vdW-DF2": 2.62, "PBEsol": 2.589}, "force_constant_eV_per_Å2": 1.6}], "strongest_left_out_for_their_coupling": ["symmetric La–O stretch of OH on three La", "symmetric La–O stretch of OH on two La", "La–O stretch of OH on three La", "skeletal bend at Mo on Cl and four O"], "agreement": "rev-vdW-DF2's wavenumbers lie a mean 1.9% below r²SCAN+rVV10's, and it agrees on the order of 35 of 35 pairs of bands 20 to 200 cm⁻¹ apart. PBEsol's wavenumbers lie a mean 0.7% below r²SCAN+rVV10's, and it agrees on the order of 31 of 31 pairs of bands 20 to 200 cm⁻¹ apart.", "positions_Å": "La75 2.22 1.49 14.63; La77 -0.01 -2.42 14.38; La80 3.81 -2.16 14.70; La81 -2.06 1.39 14.62; O86 -1.01 -0.64 16.00; O88 5.89 -3.25 15.98; O89 1.44 -0.72 15.61; O90 -4.29 2.48 15.53; O91 1.98 3.88 16.10; O92 1.96 -3.48 15.96; O93 -3.86 -0.28 16.05; H94 1.93 3.38 16.92; H95 1.85 -3.23 16.89; H96 -4.02 -0.18 17.00; H97 5.92 -3.07 16.93; H99 -4.07 2.38 16.46; O101 4.36 -0.21 16.10; O102 -1.90 3.66 16.13; H104 4.04 -0.03 16.99; H105 -1.84 3.35 17.04; H107 -1.84 -0.68 16.50; Mo109 0.65 -0.12 17.14; O110 1.65 1.31 17.27; O111 1.07 -1.27 18.31; Cl113 -1.21 1.08 18.22"}, "difference_spectrum": {"about": "r²SCAN+rVV10's harmonic spectrum of the moving groups alone, after the step less before, for a field along the normal, with Gaussian lines 20 cm⁻¹ wide at half height. These are its largest peaks above 1050 cm⁻¹ that come from the bands given, each as the km/mol of one line of the same height. A band that only shifts makes a loss beside a gain, though one of the two can be too low or too weak to be listed. Gases aren't included. Nor are any groups that were held, whose intensities can change by as much or more, as an adsorbate screens or turns them.", "peaks": [{"per_cm": 3819, "mostly": "O–H stretch of OH on three La"}, {"per_cm": 3795, "mostly": "O–H stretch of OH on three La"}, {"per_cm": 3760, "mostly": "O–H stretch of weakly hydrogen-bonded OH on three La"}, {"per_cm": 3718, "mostly": "O–H stretch of weakly hydrogen-bonded OH on three La"}, {"per_cm": 3675, "mostly": "O–H stretch of hydrogen-bonded OH on two La"}], "held_groups": "By PBEsol's forces in fields of ±0.1 V/Å, and with each bond as a local mode, the held bonds' stretches' summed normal intensity goes from 28 to 28 km/mol for 3 O–H."}, "run_times": ["r²SCAN+rVV10 relaxation in VASP, after a rough warm-up in PBEsol, 2 runs (108 to 111 atoms): 2,151 to 4,811 s each on 32 vCPUs (AMD EPYC).", "r²SCAN+rVV10 force constants and dipole derivatives by finite differences in VASP, after a rough warm-up in PBEsol, 17 runs (108 to 111 atoms): 4,047 to 15,697 s each on 32 vCPUs (AMD EPYC, Intel Xeon).", "rev-vdW-DF2 relaxation in VASP, after a rough warm-up in PBEsol, 2 runs (108 to 111 atoms): 2,878 to 5,435 s each on 16 vCPUs (AMD EPYC).", "rev-vdW-DF2 force constants and dipole derivatives by finite differences in VASP, after a rough warm-up in PBEsol, 15 runs (108 to 111 atoms): 2,632 to 22,030 s each on 16 vCPUs (AMD EPYC, Intel Xeon).", "PBEsol relaxation in VASP, after a rough warm-up in PBEsol, 2 runs (108 to 111 atoms): 4,125 to 5,454 s each on 16 vCPUs (AMD EPYC).", "PBEsol force constants and dipole derivatives by finite differences in VASP, after a rough warm-up in PBEsol, 15 runs (108 to 111 atoms): 2,019 to 20,381 s each on 16 vCPUs (AMD EPYC, Intel Xeon).", "PBEsol Born charges by perturbation theory in VASP, after a rough warm-up in PBEsol, 2 runs (108 to 111 atoms): 6,477 to 8,312 s each on 16 vCPUs (AMD EPYC).", "PBEsol forces in two fields along the normal in VASP, after a rough warm-up in PBEsol, 2 runs (108 to 111 atoms): 804 to 1,183 s each on 16 vCPUs (AMD EPYC, Intel Xeon)."]}